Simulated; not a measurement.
{"material": "amorphous SiO₂/largely crystalline HfO₂ with an oxide layer of 75% Li and 25% V", "family": "dipole layers between amorphous silica and largely crystalline hafnia", "design": {"dopant": "V", "codopant": "Li", "share": 75}, "added_cations_1e14_per_cm2": {"Li": 5.44, "V": 1.81}, "method": "Learned potentials made this structure. NEP89 quenched the two films, and PET-MAD relaxed them, and then, with every mass set to 25 u, melted the middle of the stack at 5000 K, held it at 3200 K for 4.5 ps, cooled it to 1400 K in 9 ps and then to 100 K, and relaxed it. r²SCAN at 500 eV (PAW, Γ point, dipole correction) then relaxed it for up to 12 steps, towards 0.12 eV/Å. Atoms tagged 0 stayed where the potentials put them, and those tagged 2 moved as one body. The undoped stacks' and crystalline oxides' values were calculated beforehand in the DFT code, with the same PAW files. A threshold shift is the vacuum step of a blank, which is the same stack with a layer of HfO₂, less this stack's.", "check_against_measurements": "This method missed its check: for six elements, differences between mean shifts were 0.32 V off, where 0.25 was allowed and predicting no change gives 0.44. That supports a large change's direction, and not its size. The other quantities are unchecked. No measured shift was compared for Li. No measured shift was compared for V.", "limits": "There is no silicon channel, gate metal or fixed charge, and the layer was put at the interface by hand. The potentials have no explicit long-range electrostatics. PET-MAD's energies favour large dipoles more than r²SCAN's do, so it probably exaggerates differences between layers. The slab's free faces can set its gap. The melt's height is fixed by an assumed volume for each oxide, which the added thickness mostly repeats.", "note": "This is one small glass. Its step scatters from glass to glass by 0.6 to 1.2 V, depending on the layer, so only the mean of many is a prediction. A state's shares are as the DFT code divides it among the atoms, and another division would give other shares.", "zero_of_the_shifts": "The blank only adds HfO₂ to HfO₂, which should shift nothing, yet its vacuum step lies 0.26 ± 0.05 V from that of the stack with no layer, for an unknown cause. So the zero of these shifts is unsure by about that much, and those from the blank were mostly more negative than the measured ones.", "threshold_shift_of_all_cells_V": {"mean": -0.813, "standard_error": 0.087, "cells": 126, "mean_from_the_stack_with_no_layer": -0.547}, "r2SCAN": {"vacuum_step_hafnia_less_silica_eV": 0.806, "slab_gap_eV": 2.342, "highest_filled_state_shares": {"Si": 0.0, "O": 0.95, "Hf": 0.04, "V": 0.0, "Li": 0.0}, "lowest_empty_state_shares": {"Si": 0.02, "O": 0.29, "Hf": 0.01, "V": 0.68, "Li": 0.0}, "threshold_shift_V": -2.659, "largest_force_left_eV_per_angstrom": 0.102, "dopants": {"Li": {"effective_coordination_number": 3.01, "oxygen_bond_angstrom": 1.958, "share_of_its_oxygens_on_Si": 0.47, "share_of_its_oxygens_on_Hf": 0.63}, "V": {"effective_coordination_number": 3.77, "oxygen_bond_angstrom": 1.719, "share_of_its_oxygens_on_Si": 0.38, "share_of_its_oxygens_on_Hf": 0.5}}, "Si_O_Si_bridges": 42, "oxygens_on_one_Si": 12, "O_O_bonds": 0}, "structure_from_the_learned_potentials": {"cell_angstrom": [10.5, 10.5, 28.0], "elements": "Si Si Si O O O O O Si O O O O O O O O O Si O Si O O O Si O O O O O Si O Si O O Si Si O Si Si Si O O O Si O O O Si O O Si O Si Si O O O O O O O O Si O O O Si Si O Si Si Hf O O Hf Hf O Hf O O O O O O Hf O Hf O Hf Hf O O Hf Hf O O O O Hf O O Hf O O O O Hf Hf Hf O Hf O O O O O Hf O O O O O Hf O Hf Hf O Hf O O O Hf O Hf O O O O O Hf O O O V O O O O Li O Li Li Li O O O V Li Li", "tags": "1010001100100101101101001010101101011000111101100110110100011001010110001221222122211212222212121222111211211122111121211121212211112222212111211111111111111111", "positions_angstrom": [[4.785, 5.45, 12.0], [5.356, 6.507, 5.887], [5.641, 1.454, 9.176], [4.18, 5.397, 5.726], [1.628, 4.806, 5.654], [1.114, 8.47, 7.821], [4.888, 2.21, 10.379], [5.477, 3.974, 12.176], [8.049, 5.33, 6.098], [6.78, 2.412, 8.551], [0.821, 1.568, 12.579], [6.089, 2.103, 6.034], [2.906, 4.525, 7.95], [3.319, 2.272, 12.331], [0.042, 10.028, 6.022], [0.077, 3.94, 11.76], [3.701, 5.46, 13.234], [6.75, 5.894, 5.293], [2.944, 5.631, 9.285], [9.161, 7.233, 14.834], [1.043, 8.726, 6.228], [5.574, 7.998, 9.75], [2.514, 9.02, 5.669], [9.442, 9.755, 8.355], [0.538, 1.876, 9.463], [4.476, 9.098, 7.573], [5.163, 9.362, 11.918], [7.927, 3.803, 6.607], [2.712, 10.231, 11.95], [8.487, 1.21, 6.804], [0.33, 4.576, 10.293], [1.934, 1.347, 10.156], [0.017, 8.71, 8.978], [1.194, 6.046, 13.694], [3.513, 2.834, 6.013], [2.188, 1.208, 11.806], [10.022, 2.383, 12.022], [0.571, 7.324, 5.568], [4.574, 1.642, 6.386], [4.758, 7.742, 8.407], [4.908, 2.462, 12.013], [9.799, 1.748, 10.488], [6.078, 0.018, 9.639], [7.683, 9.185, 10.996], [0.358, 5.767, 6.007], [0.928, 3.43, 9.31], [0.252, 9.166, 10.523], [5.62, 6.753, 7.469], [9.351, 6.058, 8.533], [1.516, 5.688, 10.09], [9.348, 4.977, 9.733], [4.083, 9.208, 5.992], [4.054, 5.361, 10.477], [2.68, 6.659, 13.751], [9.804, 0.37, 7.226], [9.587, 7.431, 9.266], [4.896, 7.964, 5.267], [0.142, 5.61, 7.628], [4.504, 1.344, 7.991], [9.846, 3.882, 18.075], [3.072, 7.079, 15.265], [0.369, 1.413, 7.93], [4.37, 0.25, 5.568], [0.333, 3.146, 16.959], [9.456, 5.36, 5.272], [3.054, 7.864, 12.732], [3.315, 7.041, 8.573], [3.766, 9.331, 12.795], [6.121, 9.239, 10.647], [8.207, 6.273, 7.419], [3.06, 4.377, 6.326], [7.349, 2.369, 7.015], [6.192, 7.394, 17.2], [9.936, 5.088, 22.676], [6.439, 7.895, 22.732], [8.297, 5.164, 18.61], [1.189, 9.046, 22.301], [9.938, 10.338, 22.678], [8.186, 3.796, 22.305], [0.758, 1.593, 17.136], [1.188, 7.576, 20.91], [1.186, 5.052, 20.718], [2.936, 5.089, 22.672], [9.431, 9.738, 12.967], [4.433, 8.502, 17.078], [2.938, 1.213, 21.202], [9.957, 6.328, 19.152], [8.189, 9.045, 22.305], [6.434, 2.646, 22.733], [6.436, 1.209, 21.207], [1.187, 3.796, 22.3], [8.185, 2.325, 20.919], [8.414, 9.557, 16.643], [2.938, 6.463, 21.202], [6.136, 2.326, 17.053], [4.696, 10.302, 20.72], [6.57, 1.045, 18.803], [2.938, 7.899, 22.728], [4.693, 5.053, 20.72], [4.688, 3.796, 22.302], [8.03, 4.921, 14.148], [5.573, 3.304, 15.285], [9.748, 7.962, 16.723], [8.188, 7.576, 20.916], [10.342, 3.541, 15.466], [4.432, 3.096, 17.865], [8.187, 5.049, 20.722], [10.156, 5.43, 14.762], [7.463, 6.817, 13.734], [7.178, 2.957, 14.114], [4.69, 7.577, 20.914], [9.935, 1.21, 21.205], [1.832, 7.403, 17.805], [8.734, 2.35, 12.912], [8.142, 6.681, 17.261], [2.551, 9.856, 17.413], [8.187, 10.3, 20.722], [4.599, 10.178, 18.292], [6.437, 5.086, 22.679], [6.406, 7.683, 15.164], [10.166, 9.112, 18.399], [1.747, 3.911, 17.36], [1.186, 10.302, 20.718], [8.171, 10.181, 18.571], [9.94, 7.898, 22.728], [1.01, 0.165, 18.571], [4.691, 9.046, 22.303], [1.185, 2.325, 20.911], [1.175, 5.507, 18.434], [2.943, 0.959, 19.119], [9.715, 1.015, 19.136], [6.87, 3.854, 18.164], [6.439, 6.46, 21.206], [4.688, 2.327, 20.913], [9.937, 6.461, 21.204], [6.438, 10.336, 22.681], [2.939, 10.339, 22.671], [3.054, 5.761, 19.114], [2.935, 2.649, 22.726], [5.028, 5.809, 16.922], [4.84, 4.844, 18.622], [5.035, 0.644, 16.638], [9.938, 2.648, 22.73], [6.418, 6.227, 19.103], [9.281, 8.815, 11.675], [4.016, 9.919, 14.23], [5.973, 6.476, 12.319], [0.194, 6.033, 16.547], [8.911, 7.254, 12.25], [8.78, 0.363, 15.308], [6.432, 9.002, 18.53], [2.789, 2.372, 17.78], [3.132, 2.55, 9.084], [4.508, 4.852, 15.424], [5.866, 1.677, 13.019], [0.968, 8.707, 15.765], [7.687, 1.884, 15.67], [2.44, 8.276, 16.542], [5.159, 9.234, 15.406], [4.602, 1.112, 14.703]]}, "structure_after_r2SCAN": {"cell_angstrom": [10.5, 10.5, 28.0], "elements": "Si Si Si O O O O O Si O O O O O O O O O Si O Si O O O Si O O O O O Si O Si O O Si Si O Si Si Si O O O Si O O O Si O O Si O Si Si O O O O O O O O Si O O O Si Si O Si Si Hf O O Hf Hf O Hf O O O O O O Hf O Hf O Hf Hf O O Hf Hf O O O O Hf O O Hf O O O O Hf Hf Hf O Hf O O O O O Hf O O O O O Hf O Hf Hf O Hf O O O Hf O Hf O O O O O Hf O O O V O O O O Li O Li Li Li O O O V Li Li", "tags": "1010001100100101101101001010101101011000111101100110110100011001010110001221222122211212222212121222111211211122111121211121212211112222212111211111111111111111", "positions_angstrom": [[4.926, 5.305, 11.841], [5.356, 6.507, 5.887], [5.664, 1.406, 9.149], [4.18, 5.397, 5.726], [1.628, 4.806, 5.654], [1.114, 8.47, 7.821], [4.856, 2.103, 10.338], [5.585, 3.819, 12.054], [8.049, 5.33, 6.098], [6.78, 2.412, 8.551], [0.878, 1.469, 12.513], [6.089, 2.103, 6.034], [2.906, 4.525, 7.95], [3.382, 2.146, 12.338], [0.042, 10.028, 6.022], [0.065, 3.865, 11.757], [3.83, 5.307, 13.049], [6.75, 5.894, 5.293], [2.96, 5.614, 9.272], [9.306, 7.006, 14.554], [1.043, 8.726, 6.228], [5.621, 7.982, 9.712], [2.514, 9.02, 5.669], [9.442, 9.755, 8.355], [0.608, 1.874, 9.438], [4.476, 9.098, 7.573], [5.201, 9.345, 11.842], [7.927, 3.803, 6.607], [2.736, 10.121, 11.8], [8.487, 1.21, 6.804], [0.345, 4.564, 10.311], [2.014, 1.359, 10.11], [0.017, 8.71, 8.978], [1.304, 5.893, 13.339], [3.513, 2.834, 6.013], [2.249, 1.118, 11.754], [10.071, 2.267, 11.968], [0.571, 7.324, 5.568], [4.574, 1.642, 6.386], [4.758, 7.742, 8.407], [4.963, 2.325, 11.973], [9.863, 1.684, 10.425], [6.164, -0.022, 9.558], [7.734, 9.173, 10.979], [0.358, 5.767, 6.007], [0.94, 3.438, 9.304], [0.286, 9.167, 10.507], [5.62, 6.753, 7.469], [9.351, 6.058, 8.533], [1.547, 5.667, 10.108], [9.37, 4.985, 9.739], [4.083, 9.208, 5.992], [4.133, 5.229, 10.347], [2.778, 6.502, 13.491], [9.804, 0.37, 7.226], [9.584, 7.438, 9.243], [4.896, 7.964, 5.267], [0.142, 5.61, 7.628], [4.504, 1.344, 7.991], [9.981, 3.656, 17.677], [3.18, 6.895, 14.996], [0.369, 1.413, 7.93], [4.37, 0.25, 5.568], [0.49, 2.931, 16.576], [9.456, 5.36, 5.272], [3.15, 7.703, 12.452], [3.315, 7.041, 8.573], [3.774, 9.195, 12.647], [6.184, 9.22, 10.6], [8.207, 6.273, 7.419], [3.06, 4.377, 6.326], [7.349, 2.369, 7.015], [6.338, 7.196, 16.921], [10.09, 4.865, 22.316], [6.593, 7.672, 22.371], [8.446, 4.925, 18.256], [1.343, 8.823, 21.94], [10.092, 10.115, 22.317], [8.341, 3.573, 21.944], [0.933, 1.387, 16.776], [1.342, 7.354, 20.549], [1.34, 4.829, 20.358], [3.09, 4.866, 22.311], [9.43, 9.584, 13.016], [4.539, 8.254, 16.853], [3.092, 0.99, 20.841], [10.1, 6.128, 18.757], [8.344, 8.822, 21.944], [6.589, 2.423, 22.372], [6.591, 0.986, 20.846], [1.341, 3.574, 21.939], [8.339, 2.102, 20.558], [8.564, 9.265, 16.327], [3.092, 6.24, 20.841], [6.23, 2.092, 16.829], [4.85, 10.079, 20.359], [6.695, 0.833, 18.512], [3.093, 7.676, 22.367], [4.847, 4.83, 20.36], [4.842, 3.573, 21.942], [8.114, 4.725, 13.928], [5.614, 3.086, 15.056], [9.93, 7.677, 16.496], [8.342, 7.352, 20.555], [10.517, 3.309, 15.067], [4.533, 2.884, 17.594], [8.341, 4.826, 20.361], [10.289, 5.208, 14.421], [7.588, 6.639, 13.552], [7.254, 2.789, 13.966], [4.844, 7.354, 20.553], [10.089, 0.987, 20.844], [1.846, 7.242, 17.486], [8.749, 2.11, 12.761], [8.273, 6.405, 16.883], [2.669, 9.686, 17.022], [8.341, 10.077, 20.362], [4.735, 9.938, 18.016], [6.591, 4.864, 22.318], [6.509, 7.563, 14.878], [10.286, 8.92, 18.105], [1.899, 3.707, 16.977], [1.34, 10.079, 20.357], [8.332, 9.976, 18.222], [10.095, 7.675, 22.367], [1.147, -0.033, 18.229], [4.845, 8.823, 21.942], [1.339, 2.102, 20.55], [1.337, 5.282, 18.084], [3.088, 0.728, 18.764], [9.866, 0.828, 18.765], [6.986, 3.638, 17.878], [6.593, 6.237, 20.845], [4.842, 2.104, 20.552], [10.091, 6.238, 20.843], [6.592, 10.113, 22.32], [3.093, 10.116, 22.31], [3.204, 5.599, 18.736], [3.09, 2.426, 22.365], [5.196, 5.601, 16.576], [4.981, 4.647, 18.276], [5.175, 0.391, 16.356], [10.092, 2.425, 22.369], [6.574, 6.028, 18.752], [9.328, 8.764, 11.642], [3.94, 9.709, 14.118], [6.115, 6.332, 12.077], [0.363, 5.777, 16.182], [8.999, 7.162, 12.03], [8.793, 0.036, 14.918], [6.597, 8.801, 18.229], [2.914, 2.134, 17.405], [3.254, 2.589, 9.192], [4.531, 4.659, 15.14], [5.947, 1.474, 12.871], [1.061, 8.488, 15.405], [7.795, 1.68, 15.468], [2.514, 8.112, 16.231], [5.225, 9.037, 15.184], [4.621, 0.898, 14.562]]}, "run_times": ["melt and quench of 2 cells with the learned potential PET-MAD, 64 runs (160 atoms): 2,052 to 5,844 s each on 4 vCPUs (AMD EPYC, Intel Xeon).", "r²SCAN relaxation, 127 runs (160 atoms): 99 to 671 s each on 16 vCPUs (AMD EPYC, Intel Xeon).", "HSE06 single point, 4 runs (160 atoms): 463 to 882 s each on 16 vCPUs (AMD EPYC, Intel Xeon)."]}